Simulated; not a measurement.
{"formula": "LiNb7O12", "space_group": "P2_1/c", "property": "electric field gradients and quadrupole couplings", "method": {"name": "r²SCAN", "program": "dft", "known_error": "In our tests on 74 crystals, none a known magnet or with a U, 83 quadrupole couplings lay typically 10% from the measured ones, but small ones can be far off, and in four salts with nearly degenerate d orbitals Fe's Mössbauer splittings were mostly 1.6 to 3 times too large."}, "notes": ["The gradients are for atoms at rest. Vzz is the tensor's principal value of largest size. A coupling is the size of eQVzz/h, for the isotope's tabulated quadrupole moment Q (Stone, IAEA, INDC(NDS)-0833, 2021). A site's number counts its element's sites in the structure's order.", "The gradients are those of the magnetic state, whose order, uneven filling of the orbitals or slight distortion can give a site a gradient or an asymmetry that the structure's symmetry forbids. Where it makes a site's atoms differ, the largest is given. An NQR line leaves out the hyperfine field of that order, which would split it.", "The remaining notes are on the crystal's structure and ground state.", "r²SCAN can choose the wrong magnetic order, or give one to a crystal that really has none."], "caution": "Some of these results are doubtful; see the notes after them.", "structure": {"cell": {"a": 10.697, "b": 9.539, "c": 10.217, "beta": 104.02}, "sites": [["Li", "4e", 0.4177, 0.0734, 0.0306], ["Nb", "4e", 0.0026, 0.61, 0.6585], ["Nb", "4e", 0.1406, 0.6319, 0.9628], ["Nb", "4e", 0.1568, 0.1249, 0.6164], ["Nb", "4e", 0.2768, 0.1212, 0.4062], ["Nb", "4e", 0.2856, 0.6223, 0.2499], ["Nb", "4e", 0.4082, 0.6246, 0.0394], ["Nb", "4e", 0.4261, 0.1225, 0.6917], ["O", "2a", 0, 0, 0], ["O", "2c", 0, 0, 0.5], ["O", "4e", 0.0071, 0.2295, 0.6767], ["O", "4e", 0.1309, 0.748, 0.128], ["O", "4e", 0.1374, 0.507, 0.7838], ["O", "4e", 0.1414, 0.0092, 0.7881], ["O", "4e", 0.141, 0.2494, 0.9467], ["O", "4e", 0.2768, 0.7531, 0.4138], ["O", "4e", 0.2901, 0.2518, 0.2346], ["O", "4e", 0.4237, 0.0016, 0.8578], ["O", "4e", 0.4201, 0.7487, 0.203], ["O", "4e", 0.4327, 0.2341, 0.5159], ["O", "4e", 0.4298, 0.5021, 0.8665]], "relaxed_in": "r²SCAN", "starting_structure": "a calculated one from the Materials Project"}, "values": {"sites": {"Li": {"Vzz_1e21_V_per_m2": 0.22, "asymmetry": 0.13, "isotope": "7Li", "quadrupole_coupling_size_MHz": 0.215, "highest_NQR_line_MHz": 0.108}, "Nb1": {"Vzz_1e21_V_per_m2": -4.78, "asymmetry": 0.73, "Vzz_axis": "towards a neighbouring O", "isotope": "93Nb", "quadrupole_coupling_size_MHz": 37.0, "highest_NQR_line_MHz": 5.89}, "Nb2": {"Vzz_1e21_V_per_m2": -7.52, "asymmetry": 0.89, "Vzz_axis": "towards a neighbouring O", "isotope": "93Nb", "quadrupole_coupling_size_MHz": 58.2, "highest_NQR_line_MHz": 9.05}, "Nb3": {"Vzz_1e21_V_per_m2": -5.37, "asymmetry": 0.92, "Vzz_axis": "at 84° to its shortest bond (to O)", "isotope": "93Nb", "quadrupole_coupling_size_MHz": 41.6, "highest_NQR_line_MHz": 6.43}, "Nb4": {"Vzz_1e21_V_per_m2": -6.68, "asymmetry": 0.65, "Vzz_axis": "towards a neighbouring O", "isotope": "93Nb", "quadrupole_coupling_size_MHz": 51.7, "highest_NQR_line_MHz": 8.32}, "Nb5": {"Vzz_1e21_V_per_m2": -7.46, "asymmetry": 0.46, "Vzz_axis": "towards a neighbouring O", "isotope": "93Nb", "quadrupole_coupling_size_MHz": 57.7, "highest_NQR_line_MHz": 9.46}, "Nb6": {"Vzz_1e21_V_per_m2": -3.59, "asymmetry": 0.86, "Vzz_axis": "at 73° to its shortest bond (to O)", "isotope": "93Nb", "quadrupole_coupling_size_MHz": 27.8, "highest_NQR_line_MHz": 4.34}, "Nb7": {"Vzz_1e21_V_per_m2": -6.21, "asymmetry": 0.39, "Vzz_axis": "towards a neighbouring O", "isotope": "93Nb", "quadrupole_coupling_size_MHz": 48.0, "highest_NQR_line_MHz": 7.91}, "O1": {"Vzz_1e21_V_per_m2": -0.86, "asymmetry": 0.41, "isotope": "17O", "quadrupole_coupling_size_MHz": 0.532, "highest_NQR_line_MHz": 0.155}, "O2": {"Vzz_1e21_V_per_m2": -3.88, "asymmetry": 0.75, "isotope": "17O", "quadrupole_coupling_size_MHz": 2.4, "highest_NQR_line_MHz": 0.662}, "O3": {"Vzz_1e21_V_per_m2": -2.97, "asymmetry": 0.51, "isotope": "17O", "quadrupole_coupling_size_MHz": 1.84, "highest_NQR_line_MHz": 0.527}, "O4": {"Vzz_1e21_V_per_m2": -1.99, "asymmetry": 0.9, "isotope": "17O", "quadrupole_coupling_size_MHz": 1.23, "highest_NQR_line_MHz": 0.332}, "O5": {"Vzz_1e21_V_per_m2": -2.07, "asymmetry": 0.73, "isotope": "17O", "quadrupole_coupling_size_MHz": 1.28, "highest_NQR_line_MHz": 0.355}, "O6": {"Vzz_1e21_V_per_m2": -1.86, "asymmetry": 0.31, "isotope": "17O", "quadrupole_coupling_size_MHz": 1.15, "highest_NQR_line_MHz": 0.339}, "O7": {"Vzz_1e21_V_per_m2": 1.75, "asymmetry": 0.84, "isotope": "17O", "quadrupole_coupling_size_MHz": 1.08, "highest_NQR_line_MHz": 0.294}, "O8": {"Vzz_1e21_V_per_m2": 2.01, "asymmetry": 0.26, "isotope": "17O", "quadrupole_coupling_size_MHz": 1.24, "highest_NQR_line_MHz": 0.368}, "O9": {"Vzz_1e21_V_per_m2": 2.08, "asymmetry": 0.43, "isotope": "17O", "quadrupole_coupling_size_MHz": 1.29, "highest_NQR_line_MHz": 0.374}, "O10": {"Vzz_1e21_V_per_m2": -1.25, "asymmetry": 0.73, "isotope": "17O", "quadrupole_coupling_size_MHz": 0.771, "highest_NQR_line_MHz": 0.213}, "O11": {"Vzz_1e21_V_per_m2": 1.97, "asymmetry": 0.51, "isotope": "17O", "quadrupole_coupling_size_MHz": 1.22, "highest_NQR_line_MHz": 0.35}, "O12": {"Vzz_1e21_V_per_m2": 2.44, "asymmetry": 0.95, "isotope": "17O", "quadrupole_coupling_size_MHz": 1.51, "highest_NQR_line_MHz": 0.403}, "O13": {"Vzz_1e21_V_per_m2": -0.54, "asymmetry": 0.52, "isotope": "17O", "quadrupole_coupling_size_MHz": 0.333, "highest_NQR_line_MHz": 0.095}}}, "ground_state": {"method": "r²SCAN", "program": "dft", "energy_above_hull_meV_per_atom": 63, "magnetic_order": "antiferromagnetic"}, "notes_on_the_results": {"notes": ["By Löwdin's projections, Nb2's d orbitals hold 3.53 electrons, and dxy + dx²−y² − (dxz + dyz)/2 − dz² is −0.49, with z along the axis of Vzz; Nb4's d orbitals hold 3.51 electrons, and dxy + dx²−y² − (dxz + dyz)/2 − dz² is −0.56, with z along the axis of Vzz; Nb5's d orbitals hold 3.44 electrons, and dxy + dx²−y² − (dxz + dyz)/2 − dz² is −0.50, with z along the axis of Vzz. These counts move charge from anions to cations, so they compare only between sites with like neighbours, and to about 0.03 electron. A positive imbalance makes Vzz more positive, but uneven p orbitals, which aren't counted, often outweigh it.", "Where the asymmetry is near 1, Vzz's sign and axis say little.", "The remaining notes are on the crystal's structure and ground state.", "Against the structure on which the magnetic orders were first compared, the lowest one's relaxation shifts atoms by up to 0.08 Å.", "In r²SCAN, a gap as narrow as this crystal's is often half the real one, or less."]}, "run_times": {"this_property": ["r²SCAN single point with electric field gradients (80 atoms, 36 k-points, spin-polarised): 11 min on 16 vCPUs (Intel Xeon).", "r²SCAN single point (80 atoms, 36 k-points, spin-polarised): 20 min on 16 vCPUs (Intel Xeon).", "Together these used 8.5 vCPU-hours."]}}